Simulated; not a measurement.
{"formula": "PdTi2S4", "space_group": "Fd-3m", "property": "relaxed structure and formation energy", "method": {"name": "r²SCAN", "program": "dft", "known_error": "On compounds other than oxides and halides in our tests, it missed measured formation enthalpies by 0.06 eV per atom and volumes by 1.6% on average. Its competing phases and elements may have used any of our builds. Put on one zero, their energies agreed within 0.13 meV per atom in nine of ten, but about one magnetic run in fifty ended in another state."}, "notes": ["A learned potential took the relaxation's first steps, and DFT finished it. No distortion of lower symmetry was looked for, except any that an order of spins or orbitals brings, so the crystal may be unstable against one.", "The hull is built from a list of measured and predicted phases of these elements, in the same method. Most of those were relaxed by a learned potential and then loosely by DFT, which in a few left the potential's cell as it was.", "In our tests the cohesive energies of 22 transition metals missed by 0.4 eV per atom on average, and a compound carries its elements' errors in proportion."], "caution": "Some of these results are doubtful; see the notes after them.", "structure": {"origin_choice": 2, "cell": {"a": 10.109}, "sites": [["Pd", "8a", 0.125, 0.125, 0.125], ["Ti", "16d", 0.5, 0.5, 0.5], ["S", "32e", 0.2582, 0.2582, 0.2582]], "relaxed_in": "r²SCAN", "before_relaxation": {"source": "a calculated one from the Alexandria database", "space_group": "Fd-3m", "origin_choice": 2, "cell": {"a": 10.148}, "sites": [["Pd", "8a", 0.125, 0.125, 0.125], ["Ti", "16d", 0.5, 0.5, 0.5], ["S", "32e", 0.2584, 0.2584, 0.2584]]}}, "values": {"formation_energy_eV_per_atom": -1.288, "energy_above_hull_meV_per_atom": 28, "cohesive_energy_eV_per_atom": 4.9, "band_gap_eV": 0.0, "states_at_fermi_level_per_eV_per_atom": 0.22, "unenhanced_sommerfeld_coefficient_mJ_per_K2_per_mol_of_atoms": 0.52, "density_g_per_cm3": 4.25, "volume_Å3_per_atom": 18.45, "magnetic_order": "none", "dimensions_of_bonding": 3, "is_polar": false, "nearest_neighbours_Å": {"Pd–S": 2.33, "Ti–S": 2.45}, "neighbours": {"Pd": "4 S at 2.33 Å [PdS₄ tetrahedron]", "Ti": "6 S at 2.45 Å [TiS₆ octahedron, angles 86 to 94°]", "S": "1 Pd at 2.33 Å and 3 Ti at 2.45 Å"}, "shortest_distances_of_other_pairs_Å": {"Ti–Ti": 3.57}, "lowest_mixture_of_other_formulas": [{"formula": "PdTi3S6", "space_group": "R-3", "share_of_atoms": 0.941, "formation_energy_eV_per_atom": -1.379, "structure_is_by_analogy": true}, {"formula": "TiPd8", "space_group": "I4/mmm", "share_of_atoms": 0.031, "formation_energy_eV_per_atom": -0.357, "structure_is_by_analogy": true}, {"formula": "Pd3S", "space_group": "Cmcm", "share_of_atoms": 0.028, "formation_energy_eV_per_atom": -0.27, "structure_is_from": "the Materials Project"}], "energy_above_that_mixture_meV_per_atom": 28}, "notes_on_the_results": {"notes": ["The states at the Fermi level are averaged over about 0.1 eV. Its bands overlap so little that this average may be what gives it most of them, so they and the Sommerfeld coefficient are only rough.", "Through its 4 S, Pd shares corners with 12 Ti. Through its 6 S, Ti shares edges with 6 Ti, and corners with 6 Pd.", "The formation energy is relative to fcc Pd (ferromagnetic in r²SCAN, unlike the real metal; the moments lower that metal by about 10 meV per Pd atom), ω-Ti (lower in r²SCAN than its usual form) and orthorhombic S₈.", "Another structure of this formula, one built by analogy with a form of NiTi₂S₄, in space group C2/m, lies 21 meV per atom below the crystal. That structure has a formation energy of −1.308 eV per atom and 17.4 Å³ per atom, and is listed with 7 atoms in its primitive cell. On its own mesh of k-points, that structure's gap is zero in r²SCAN.", "No lower state came from starting with parallel spins.", "It has no gap, as the valence and conduction bands overlap, by at least 0.11 eV."]}, "run_times": {"relaxation_and_ground_state": ["The learned potential PET-MAD, first guess at the structure, which DFT may not use (14 atoms): 10 s on 4 vCPUs (Intel Xeon).", "r²SCAN single point, 6 runs (14 atoms): from 6 s (5×5×5 k-mesh, light settings) to 12 s (4×4×4 k-mesh, spin-polarised) on 4 vCPUs (AMD EPYC), summing to 57 s.", "r²SCAN relaxation (14 atoms, 4×4×4 k-mesh, 5 steps): 12 s on 4 vCPUs (AMD EPYC).", "r²SCAN single point with band energies, 3 runs (14 atoms, 6×6×6 k-mesh): from 16 s (bands at 27 k-points) to 20 s (bands at 47 k-points) on 4 vCPUs (AMD EPYC), summing to 52 s.", "r²SCAN single point with band energies (14 atoms, 6×6×6 k-mesh, bands at 110 k-points): 9 s on 16 vCPUs (AMD EPYC).", "Together these used 11 vCPU-minutes."]}}